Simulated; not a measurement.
{"formula": "SrPd2Ag10", "space_group": "Fmmm", "property": "orbital make-up of the electronic states", "method": {"name": "r²SCAN, with Löwdin's projections of the states", "program": "our DFT code", "known_error": "In our tests on 61 crystals, our DFT code and VASP agreed within 0.05 eV on a centre and 1 point on a share nine times in ten, but another choice of orbitals often changes a share by 10 to 60% of itself, and typically moves a centre by 0.1 eV, or by 0.3 for an early metal's d and 0.7 for a metal's p."}, "notes": ["Our DFT code projects the states on free atoms' orbitals, made orthogonal by Löwdin's method, and our own script averages over energy, so counts and shares are approximate.", "A shell's centre is the mean energy of the middle 80% of its filled states, over all its element's atoms, and its marks are the means around their 10% and 90% points. Its count includes its share of the bonds, so a formally empty shell has one too.", "Energies are from the Fermi level, and states are counted down to −12 eV. A shell may have gaps between its marks, so its centre is a mean and needn't be a level. Weight in a distant band can pull a mark far out, and the centre too.", "Densities of states are of both spins, and are converged to about 5%, except beside narrow peaks and in dips. Those at the Fermi level are averaged over about 0.1 eV, so beside a steep edge they take in its tail.", "The empty d shell of Sr is projected on for the shares, and not for the counts.", "The d shell of Sr is wide enough to take in part of the neighbours' states, so its weight at the Fermi level can be too high."], "caution": "Some of these results are doubtful; see the notes after them.", "structure": {"cell": {"a": 5.493, "b": 13.23, "c": 13.471}, "sites": [["Sr", "4a", 0, 0, 0], ["Pd", "8e", 0.25, 0.25, 0], ["Ag", "8d", 0.25, 0, 0.25], ["Ag", "16m", 0, 0.1115, 0.3899], ["Ag", "16m", 0, 0.1788, 0.1729]], "relaxed_in": "r²SCAN", "starting_structure": "a calculated one from the Alexandria database"}, "values": {"filled_shells": {"Pd 4d": {"electrons_per_atom": 9.5, "centre_eV": -2.37, "lower_mark_eV": -4.8, "upper_mark_eV": -1.1}, "Ag 4d": {"electrons_per_atom": 9.9, "centre_eV": -4.71, "lower_mark_eV": -6.0, "upper_mark_eV": -3.4}}, "states_at_the_fermi_level_per_eV_per_atom": 0.3, "mean_states_per_eV_per_atom_in_ranges_from_the_fermi_level": {"−1.5 to 0 eV": 0.39, "−0.3 to 0 eV": 0.29, "0 to 0.3 eV": 0.31, "0 to 1.5 eV": 0.31}, "shares_at_the_fermi_level_percent": {"Pd 4d": 14, "Ag 4d": 11, "Sr 4d": 11, "the rest": 64}, "states_at_the_fermi_level_per_eV_per_atom_of_its_element": {"Sr 4d": 0.43, "Pd 4d": 0.27, "Ag 4d": 0.043}}, "ground_state": {"method": "r²SCAN", "program": "our DFT code", "energy_above_hull_meV_per_atom": 32, "magnetic_order": "none"}, "notes_on_the_results": {"notes": ["Within 1.5 eV of the Fermi level the density of states, per eV and atom and averaged over about 0.1 eV, is highest (0.76) at −1.10 eV. Within 1.5 eV of the Fermi level it is lowest (0.27) at −0.80 eV.", "The rest of the states lies in shells that aren't named, such as most elements' outer s, or in no orbital, as between the atoms. At the Fermi level it is so large that the named shells are a poor description. Most metals' empty p shells aren't projected on, so their neighbours' counts and shares take in part of that weight."]}, "run_times": {"this_property": ["Our DFT code, r²SCAN single point with density of states, 2 runs (13 atoms, 8×8×8 k-mesh, 14×14×14 k-mesh for the density of states): 69 s to 2.8 min each on 16 vCPUs.", "Of these, the runs added for the analysis of the shells (methods run: r²SCAN) used 45 vCPU-minutes.", "Of these, the runs added for the analysis of the Fermi level (methods run: r²SCAN) used 18 vCPU-minutes.", "A calculation may also rest on runs that weren't added for it."]}}